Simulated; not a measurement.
{"formula": "Ca2InGaTe5", "space_group": "Cmc2_1", "property": "orbital make-up of the electronic states", "method": {"name": "r²SCAN+rVV10, with Löwdin's projections of the states", "program": "our DFT code", "known_error": "In our tests on 61 crystals, our DFT code and VASP agreed within 0.05 eV on a centre and 1 point on a share nine times in ten, but another choice of orbitals often changes a share by 10 to 60% of itself, and typically moves a centre by 0.1 eV, or by 0.3 for an early metal's d and 0.7 for a metal's p."}, "notes": ["Our DFT code projects the states on free atoms' orbitals, made orthogonal by Löwdin's method, and our own script averages over energy, so counts and shares are approximate.", "A shell's centre is the mean energy of the middle 80% of its filled states, over all its element's atoms, and its marks are the means around their 10% and 90% points. Its count includes its share of the bonds, so a formally empty shell has one too.", "Energies are from the valence-band top, and states are counted down to −17 eV. A shell may have gaps between its marks, so its centre is a mean and needn't be a level. Weight in a distant band can pull a mark far out, and the centre too.", "The shares of the highest filled and the lowest empty state are means over any states that are degenerate with them. Those within 0.3 eV can differ, since a flatter band nearby can outweigh that state.", "The rest of the states lies in shells that aren't named, such as most elements' outer s, or in no orbital, as between the atoms. Most metals' empty p shells aren't projected on, so their neighbours' counts and shares take in part of that weight.", "The empty d shell of Ca is projected on for the shares, and not for the counts.", "The d shell of Ca is wide enough to take in part of the neighbours' states, so its weight in the filled states can be too high.", "These states are calculated without spin–orbit coupling, which would split In 5p and Te 5p.", "The remaining notes are on the crystal's structure and ground state.", "Without spin–orbit coupling, a narrow gap in r²SCAN+rVV10 of a compound of Sb, Te, Hg or Tl can be too wide as well as too narrow.", "With spin–orbit coupling a gap in r²SCAN+rVV10 is usually too narrow, so it needn't be nearer the real one than the gap without."], "values": {"filled_shells": {"In 5s": {"electrons_per_atom": 1.1, "centre_eV": -5.71, "lower_mark_eV": -10.8, "upper_mark_eV": -3.1}, "In 5p": {"electrons_per_atom": 1.7, "centre_eV": null, "lower_mark_eV": null, "upper_mark_eV": -1.3}, "Ga 4s": {"electrons_per_atom": 1.2, "centre_eV": -6.93, "lower_mark_eV": -11.7, "upper_mark_eV": -3.6}, "Ga 4p": {"electrons_per_atom": 1.9, "centre_eV": null, "lower_mark_eV": null, "upper_mark_eV": -1.2}, "Te 5s": {"electrons_per_atom": 1.8, "centre_eV": -10.65, "lower_mark_eV": -11.6, "upper_mark_eV": -7.3}, "Te 5p": {"electrons_per_atom": 4.7, "centre_eV": -2.05, "lower_mark_eV": -4.5, "upper_mark_eV": -0.6}}, "shares_within_0.3_eV_of_the_valence_band_top_percent": {"Te 5p": 87, "Ca 3d": 5, "Ga 4p": 3, "Te 5s": 1, "In 5p": 1, "In 5s": 1, "the rest": 2}, "shares_within_0.3_eV_of_the_conduction_band_bottom_percent": {"Te 5p": 39, "In 5s": 30, "Ca 3d": 9, "In 5p": 4, "Ga 4s": 4, "Ga 4p": 3, "Te 5s": 2, "the rest": 10}, "shares_of_the_highest_filled_state_percent": {"Te 5p": 83, "Ca 3d": 5, "Ga 4p": 4, "Te 5s": 3, "In 5p": 2, "In 5s": 1, "the rest": 2}, "shares_of_the_lowest_empty_state_percent": {"Te 5p": 35, "In 5s": 32, "Ca 3d": 8, "Ga 4p": 7, "In 5p": 3, "Te 5s": 3, "Ga 4s": 1, "the rest": 11}}, "structure": {"cell": {"a": 4.212, "b": 20.133, "c": 13.049}, "sites": [["Ca", "4a", 0, 0.1091, 0], ["Ca", "4a", 0, 0.1161, 0.3722], ["In", "4a", 0, 0.2271, 0.6453], ["Ga", "4a", 0, 0.4344, 0.22], ["Te", "4a", 0, 0.0431, 0.6054], ["Te", "4a", 0, 0.2795, 0.9888], ["Te", "4a", 0, 0.3129, 0.2951], ["Te", "4a", 0, 0.3649, 0.6796], ["Te", "4a", 0, 0.4951, 0.3937]], "relaxed_in": "r²SCAN+rVV10", "starting_structure": "a calculated one from the Alexandria database"}, "ground_state": {"method": "r²SCAN+rVV10", "program": "our DFT code", "energy_above_hull_meV_per_atom": 68, "magnetic_order": "none"}, "notes_on_the_results": {"notes": ["Part of In 5p lies far down, among the s bands, which pull its lower mark down to −11.0 eV, and can pull its centre too, which comes out at −4.76 eV, so neither is given as a value.", "Part of Ga 4p lies far down, among the s bands, which pull its lower mark down to −11.0 eV, and can pull its centre too, which comes out at −4.81 eV, so neither is given as a value."]}, "run_times": {"this_property": ["Our DFT code, r²SCAN+rVV10 single point with density of states, 2 runs (18 atoms, 147 k-points, 980-point k-mesh for the density of states): 3.2 to 3.8 min each on 16 vCPUs (AMD EPYC).", "Of these, the runs added for the analysis of the shells (methods run: r²SCAN+rVV10) used 51 vCPU-minutes.", "Of these, the runs added for the analysis of the band edges (methods run: r²SCAN+rVV10) used 60 vCPU-minutes.", "A calculation may also rest on runs that weren't added for it."]}}